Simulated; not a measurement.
{"property": "core-level binding energies and their shifts (XPS)", "surface": "α-cristobalite SiO₂(101) with 4.9 single silanols per nm²", "species": "Hf(OMe)4 (tetramethoxohafnium), adsorbed whole. Its Hf is bonded to 2 O of the surface. It accepts 2 hydrogen bonds.", "structure_from": "r²SCAN+rVV10 in our DFT code relaxed it, after a search with a learned potential. It's the lowest structure found in which the adsorbate stays whole, and its reactions, which may lead lower, weren't searched for. In that functional it lies at -1.65 eV from the clean slab and the free adsorbate.", "series": ["Core levels after adsorption of compounds of Hf on α-cristobalite SiO₂(101) with 4.9 single silanols per nm², changing the ligands", "Core levels after adsorption of the compounds M(OMe)4 on α-cristobalite SiO₂(101) with 4.9 single silanols per nm², changing the central atom M", "Core levels after adsorption of Hf(OMe)4 on hydroxylated crystalline oxides, changing the oxide", "Core levels after adsorption of Hf(OMe)4 on the metals, nitrides and oxides that meet in selective deposition, changing the surface"], "slab": "The slab was cut from the bulk crystal, with two sheets of tetrahedra. Its lowest layers are held at the bulk's places, and their cut bonds are capped with H. Its top was annealed with the learned potential PET-MAD-S 1.6, and r²SCAN+rVV10 then chose among several forms. Here its cell has 68 O, 32 Si, 28 H, Hf and 4 C in all, on 1.63 nm², which makes 0.61 of the added species per nm².", "definition": "A binding energy is the energy that takes one electron out of that atom's core shell, with the other electrons relaxed and the nuclei held, as in the main line of an X-ray photoelectron spectrum (XPS). It counts from the clean face's vacuum level, with the substrate's own lines held where they are on the clean face, as spectra are aligned in practice. A measured spectrum counts from the sample's Fermi level, and so lies several eV lower, so it's the distances between the lines here, the substrate's included, that compare with one. A shift is this line less the other, so that a positive one is a higher binding energy. Its initial-state part is the change in the depth of the shell's Kohn–Sham level without a hole, and its final-state part is the rest, which is negative where the hole is better screened. Satellites, multiplets and vibrations are left out.", "method": "Plane-wave PAW DFT in VASP 6.6.1, in r²SCAN, HSE06 and PBEsol, all on that one structure, with a cutoff of 450 eV, real-space projectors, Gaussian smearing of 0.05 eV, the Γ point, and the Coulomb kernel cut off across the vacuum. The PAW files are O, Si_GW, H, Hf_sv_GW and C. Each energy is the difference of two self-consistent total energies, with and without the hole (ΔSCF). The hole is spherical and has no spin, and the rest of the core is frozen. The runs have no spin. The electron leaves the slab. Our own classical correction turns the thin slab, with a hole in every cell, into a thick solid with one hole. It treats the hole as a charge in a layered dielectric (after Komsa and Pasquarello, Phys. Rev. Lett. 110, 095505, 2013), whose permittivity is the slab's own answer to a field in r²SCAN. With a hole the bands' fillings are held, with few or no empty bands, so VASP's warnings of too few bands and of their order are expected. The energy is minimised until a step gains under 3 meV, or for at most 16 steps (twice, if those still gain over 30), in PBEsol from the ground state's orbitals, and then in each other functional from the last one's. That aims at the state which grows out of the ground state, though where the hole pulls an empty level down, electrons can drift into it. Charges are Bader's, from critic2, and count the hole's own. They're only a rough guide to a shift, since a hole makes its atom's basin swell, and the border between two atoms of one element moves easily. So a species' gain of Bader electrons overstates what the hole draws from the slab, most of all where its atom is bonded to the surface. A bond here is a distance within about 0.4 Å of the sum of two covalent radii.", "scale": "The calculation gives only differences, so each functional is made to match one measured line of each element, which no shift depends on: Hf 4f7/2 at 14.2 eV from the Fermi level in hafnium (as given by the X-Ray Data Booklet), with HSE06 made to match r²SCAN on HfCl4 gas instead; O 1s at 539.9 eV in H2O gas (as given by Ozaki et al., 2016); C 1s at 290.84 eV in CH4 gas (as given by Wang and Chong, 2025); Si 2p3/2 at 107.1 eV in SiH4 gas (our estimate from the 107.3 eV that Ozaki et al., 2016 give for Si 2p, which we take for the doublet's centre). ", "known_errors": "Our lab check was on OH, water and small molecules on oxides, half of them on TiO₂. r²SCAN missed 14 measured shifts between two lines of one element in one sample by 0.30 eV on average, or 11% of their mean size (HSE06 by 0.31 eV and PBEsol by 0.29 eV), and by 1.1 at most, and had the right sign in 14 of the 14 of 0.2 eV or more. It missed 4 distances between lines of unlike elements by 0.34 eV on average, or 0.16% (HSE06 by 0.26 eV and PBEsol by 0.53 eV), and by 0.5 at most. That met our own marks. It had no case like this one, with such a species on this sort of substrate, so these values' errors may be larger. A transition metal's own line in a compound is less sure: r²SCAN missed 6 measured shifts of Ti, Cr, Fe and Co between gases by 0.45 eV on average, or 18% (HSE06 by 0.30 eV). The scale of Hf is set in a metallic crystal, and carries over to other materials less well. On such scales r²SCAN's binding energies of gases were off from measurements by -0.1 to +0.1 eV for Sn, -1.2 to -0.3 eV for Ti, -1.1 to -0.3 eV for Cr, +0.3 to +0.4 eV for Fe and +0.2 to +0.9 eV for Co (at most 0.3%), and no other element was tested. A distance between such a line and another element's has that error too, and shifts between like compounds should be surer. On the molecules by which we chose the PAW files, r²SCAN's shifts differed on average from those of all-electron PySCF, whose whole core relaxes, by 0.04 eV for Hf (2%; 3 molecules; 0.25 eV in the final-state part alone), 0.03 eV for O (2%; 8 molecules; 0.05 eV in the final-state part alone), 0.05 eV for C (1%; 10 molecules; 0.03 eV in the final-state part alone) and 0.18 eV for Si (7%; 6 molecules; 0.11 eV in the final-state part alone). In tests on a few insulators and semiconductors, a line moved by 0.03 eV on average and 0.16 at most with the holes twice as far apart, at the same coverage (21 holes, in PBEsol); by 0.03 eV on average and 0.10 at most with a thicker slab (9 holes, in PBEsol); by 0.01 eV on average and 0.08 at most with a finer k-mesh (15 holes, in PBEsol); by 0.03 eV on average and 0.13 at most with a cutoff of 600 eV and exact projectors (9 holes, in r²SCAN). Between our thin slabs of one compound, the distance of the substrate's own lines from each other varies by up to about 0.4 eV (0.7 in SrTiO₃). No shift of a surface species from a free molecule was checked against measurements, and such a one also has the error of the face's vacuum level. The lines are for this coverage, and include the field of the species in the other cells. In three PBEsol tests outside metals, a quarter of the coverage moved a line by 0.14 to 0.37 eV, or 14 to 27% of the species' change to the vacuum level. A line also depends on its structure: bonds 0.02 Å shorter moved one molecule's Hf 4f by 0.22 eV.", "substrate": {"about": "Its own lines are of a hole on one atom near the clean slab's middle, which is only 4 Å under its outermost atoms, moved by their initial-state shifts to the mean of that element's atoms there.", "binding_energy_eV": {"Si 2p3/2": {"r²SCAN": 108.64, "HSE06": 108.69, "PBEsol": 108.4}, "O 1s": {"r²SCAN": 537.97, "HSE06": 537.95, "PBEsol": 537.94}}, "electronic_permittivity_in_the_slab's_middle_in_r²SCAN": 2.2, "change_of_the_vacuum_level_from_the_clean_face's_in_r²SCAN_eV": -0.23}, "lines": [{"line": "Hf 4f7/2", "atom": "Hf1", "which_is": "Hf in Hf(OMe)4, bonded to 4 O, and to 2 O of the surface", "atoms_like_it_with_itself": 1, "bond_lengths_ang": {"O": [1.91, 1.91, 2.05, 2.06], "surface O": [2.37, 2.46]}, "height_over_the_clean_face's_outermost_heavy_atom_ang": 1.6, "binding_energy_eV": {"r²SCAN": 21.7, "HSE06": 21.73, "PBEsol": 21.34}, "shifts": [{"from": "free Hf(OMe)4's Hf bonded to 4 O", "eV": {"r²SCAN": 0.17, "HSE06": 0.18, "PBEsol": 0.14}, "initial-state_part_in_r²SCAN_eV": 0.86, "final-state_part_in_r²SCAN_eV": -0.69}], "in_r²SCAN": {"bader_charge_without_and_with_the_hole_e": [2.61, 2.76], "species'_gain_of_bader_electrons_with_the_hole": 0.14, "correction_for_the_hole's_images_already_included_eV": 2.27}}, {"line": "O 1s", "atom": "O2", "which_is": "O in Hf(OMe)4, bonded to C and Hf", "atoms_like_it_with_itself": 4, "bond_lengths_ang": {"C": [1.42], "Hf": [2.05]}, "hydrogen_bonds": ["accepted from O, 1.51 Å from the H"], "height_over_the_clean_face's_outermost_heavy_atom_ang": 1.1, "binding_energy_eV": {"r²SCAN": 536.63, "HSE06": 536.6, "PBEsol": 536.74}, "shifts": [{"from": "the substrate's own line", "eV": {"r²SCAN": -1.35, "HSE06": -1.35, "PBEsol": -1.2}, "initial-state_part_in_r²SCAN_eV": -0.91, "final-state_part_in_r²SCAN_eV": -0.44}, {"from": "free Hf(OMe)4's O bonded to C and Hf", "eV": {"r²SCAN": -0.26, "HSE06": -0.27, "PBEsol": -0.27}, "initial-state_part_in_r²SCAN_eV": 0.42, "final-state_part_in_r²SCAN_eV": -0.68}], "in_r²SCAN": {"bader_charge_without_and_with_the_hole_e": [-1.23, -0.71], "species'_gain_of_bader_electrons_with_the_hole": 0.12, "range_of_the_like_atoms'_initial-state_shifts_from_this_one_eV": [-0.09, 0.07], "correction_for_the_hole's_images_already_included_eV": 2.2}}, {"line": "C 1s", "atom": "C3", "which_is": "C in Hf(OMe)4, bonded to 3 H and O", "atoms_like_it_with_itself": 4, "bond_lengths_ang": {"H": [1.09, 1.09, 1.1], "O": [1.42]}, "height_over_the_clean_face's_outermost_heavy_atom_ang": 1.3, "binding_energy_eV": {"r²SCAN": 291.4, "HSE06": 291.41, "PBEsol": 291.32}, "shifts": [{"from": "free Hf(OMe)4's C bonded to 3 H and O", "eV": {"r²SCAN": -0.58, "HSE06": -0.59, "PBEsol": -0.62}, "initial-state_part_in_r²SCAN_eV": 0.22, "final-state_part_in_r²SCAN_eV": -0.8}], "in_r²SCAN": {"bader_charge_without_and_with_the_hole_e": [0.49, -0.54], "species'_gain_of_bader_electrons_with_the_hole": 0.07, "range_of_the_like_atoms'_initial-state_shifts_from_this_one_eV": [0.0, 0.17], "correction_for_the_hole's_images_already_included_eV": 2.21}}, {"line": "O 1s", "atom": "O4", "which_is": "surface O bonded to H and Si, and to Hf of the species", "atoms_like_it_with_itself": 2, "bond_lengths_ang": {"H": [0.97], "Si": [1.66], "species Hf": [2.46]}, "height_over_the_clean_face's_outermost_heavy_atom_ang": -0.3, "binding_energy_eV": {"r²SCAN": 539.2, "HSE06": 539.2, "PBEsol": 539.08}, "shifts": [{"from": "the substrate's own line", "eV": {"r²SCAN": 1.23, "HSE06": 1.25, "PBEsol": 1.13}, "initial-state_part_in_r²SCAN_eV": 1.06, "final-state_part_in_r²SCAN_eV": 0.17}], "in_r²SCAN": {"bader_charge_without_and_with_the_hole_e": [-1.46, -0.87], "correction_for_the_hole's_images_already_included_eV": 2.07}}], "agreement_of_the_functionals": {"shifts_whose_sign_they_agree_on": 5, "shifts_whose_sign_they_disagree_on": 0, "their_mean_span": "0.07 eV, or 10% of the shifts' mean size"}, "clean_face's_top_atoms'_binding_energies_in_r²SCAN_eV": ["O bonded to H and Si, 0.3 Å deep: 538.52", "O bonded to 2 Si, 1.3 Å deep: 538.13", "O bonded to 2 Si, 1.9 Å deep: 538.04", "O bonded to 2 Si, 2.9 Å deep: 537.98"], "structure": {"about": "In Å, with z along the outward normal. The atoms with lines are numbered, and the rest of the species and the slab's nearest atoms follow.", "cell_ang": [[12.857, 0.0, 0.0], [-2.052, 12.692, 0.0], [0.0, 0.0, 24.0]], "atoms": ["Hf1 0.00 0.00 0.00", "O2 -0.14 2.00 -0.45", "C3 0.87 2.97 -0.25", "O4 -1.56 -0.01 -1.89", "H 0.47 3.82 0.31", "H 1.71 2.55 0.32", "H 1.25 3.34 -1.21", "C -2.96 -0.61 1.20", "O -1.63 -0.29 0.95", "H -3.03 -1.51 1.81", "H -3.46 0.21 1.73", "H -3.50 -0.80 0.26", "C 1.76 0.02 2.72", "O 1.28 0.10 1.41", "H 0.94 -0.06 3.43", "H 2.35 0.92 2.96", "H 2.41 -0.85 2.83", "C -0.55 -2.99 -0.21", "O 0.30 -1.94 -0.64", "H -1.58 -2.84 -0.55", "H -0.19 -3.94 -0.61", "H -0.56 -3.07 0.89", "H -2.03 0.83 -1.79", "H -1.27 2.79 -1.06", "H 1.41 -2.65 -1.40", "Si -1.78 -0.71 -3.39", "O 1.81 0.19 -1.53", "O 2.16 -3.14 -1.88", "O -2.02 3.30 -1.54", "H 2.39 -0.57 -1.36", "O -1.24 0.36 -4.47", "O -0.94 -2.07 -3.42", "O 0.72 1.75 -3.32", "O -3.31 -1.09 -3.66", "O -2.09 -4.42 -2.87", "O -0.43 5.09 -2.85", "O 3.33 1.91 -2.89", "O 0.41 -4.26 -3.64", "Si 2.06 0.92 -3.00", "O 2.07 5.26 -3.60", "Si -0.44 1.78 -4.44", "Si -1.06 -3.64 -3.83", "Si 1.95 -3.85 -3.31", "Si -1.70 4.07 -2.92"]}, "run_times": ["the ground state of a slab in VASP, in PBEsol and then r²SCAN and then HSE06, with its answer to a field (133 atoms): 2,574 s on 16 vCPUs (AMD EPYC).", "a core hole of a slab in VASP, in PBEsol and then r²SCAN and then HSE06, 4 runs (133 atoms): 797 to 1,418 s each on 16 vCPUs (AMD EPYC, Intel Xeon)."]}